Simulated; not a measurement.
{"formula": "Ho2O3", "space_group": "C2/m", "property": "relaxed structure and formation energy", "method": {"name": "r²SCAN", "program": "our DFT code", "known_error": "On compounds of trivalent lanthanides with 4f in the core in our tests, it missed measured volumes by 1.5% and five formation enthalpies by 0.1 eV per atom on average. Its competing phases and elements may have used any of our builds. Put on one zero, their energies agreed within 0.13 meV per atom in nine of ten, but about one magnetic run in fifty ended in another state."}, "notes": ["A learned potential took the relaxation's first steps, and DFT finished it. No distortion of lower symmetry was looked for, except any that an order of spins or orbitals brings, so the crystal may be unstable against one.", "The hull is built from a list of measured and predicted phases of these elements, in the same method. Most of those were relaxed by a learned potential and then loosely by DFT, which in a few left the potential's cell as it was.", "A label such as Ho1 counts that element's sites, in the structure's order.", "A real form can lie above another if it is made at high pressure or temperature. DFT can also misrank two forms, as r²SCAN puts rutile above anatase, and hcp Co above bcc.", "Ho is calculated as trivalent, with its 4f electrons held in the core, so their moment and levels are left out. Its PAW file is pslibrary's, regenerated with an added f projector that was set by agreement with VASP.", "Holding 4f in the core leaves false steps in formation energy from one lanthanide to the next. In our tests against measurement, and relative to La₂O₃, the sesquioxides in plain r²SCAN are bound too weakly by 0.4 eV for each Pr, 0.25 for Nd and 0.1 for Sm, and too strongly by up to 0.1 for Tb to Er and 0.2 for Tm. Gd's and Lu's, with 4f in the valence, are 0.15 and 0.2 too weak on that scale. The steps are smaller in alloys. The energy above the hull mostly cancels these steps. A frozen 4f shell overstates the lanthanides' contraction. In our r²SCAN tests against measured cells, insulators' volumes were typically 2% too large with Pr or Nd and 1 to 2% too small with Dy to Tm, against 0.5% too large with Y, La or Lu.", "The gap in r²SCAN is usually too narrow, but the 4f levels that are left out, above all Pr's and Tb's, can really lie inside a wide gap, and make the real one narrower still."], "structure": {"cell": {"a": 13.844, "b": 3.458, "c": 8.539, "beta": 100.11}, "sites": [["Ho", "4i", 0.1351, 0, 0.4868], ["Ho", "4i", 0.1908, 0, 0.1373], ["Ho", "4i", 0.4671, 0, 0.1866], ["O", "2a", 0, 0, 0], ["O", "4i", 0.029, 0, 0.6565], ["O", "4i", 0.2935, 0, 0.3767], ["O", "4i", 0.3253, 0, 0.0303], ["O", "4i", 0.3722, 0, 0.7178]], "relaxed_in": "r²SCAN", "before_relaxation": {"source": "a calculated one from the Materials Project", "space_group": "C2/m", "cell": {"a": 13.853, "b": 3.459, "c": 8.54, "beta": 100.17}, "sites": [["Ho", "4i", 0.1349, 0, 0.4876], ["Ho", "4i", 0.191, 0, 0.1373], ["Ho", "4i", 0.4669, 0, 0.187], ["O", "2a", 0, 0, 0], ["O", "4i", 0.0292, 0, 0.6565], ["O", "4i", 0.2941, 0, 0.3763], ["O", "4i", 0.3253, 0, 0.0302], ["O", "4i", 0.3724, 0, 0.7178]]}}, "values": {"formation_energy_eV_per_atom": -3.915, "energy_above_hull_meV_per_atom": 31, "band_gap_eV": 4.63, "gap_is_direct": false, "least_direct_gap_eV": 4.81, "density_g_per_cm3": 9.36, "volume_Å3_per_atom": 13.41, "magnetic_order_without_4f_moments": "none", "dimensions_of_bonding": 3, "is_polar": false, "nearest_neighbours_Å": {"Ho–O": 2.17}, "neighbours": {"Ho1": "7 O at 2.22 to 2.53 Å", "Ho2": "7 O (6 at 2.21 to 2.38 and 1 at 2.70 Å)", "Ho3": "6 O at 2.17 to 2.45 Å [HoO₆ octahedron, uneven bonds, angles 81 to 107°; 1 more O at 3.13 Å]", "O1": "6 Ho (4 at 2.45 and 2 at 2.70 Å)", "O2": "4 Ho (2 at 2.18, 1 at 2.24 and 1 at 2.38 Å)", "O3": "4 Ho (2 at 2.22, 1 at 2.28 and 1 at 2.53 Å)", "O4": "4 Ho (1 at 2.17, 1 at 2.21 and 2 at 2.23 Å)", "O5": "5 Ho (1 at 2.23, 2 at 2.38 and 2 at 2.45 Å)"}, "shortest_distances_of_other_pairs_Å": {"Ho–Ho": 3.21}, "lowest_mixture_of_other_formulas": [{"formula": "Ho7O12", "space_group": "R-3", "share_of_atoms": 0.76, "formation_energy_eV_per_atom": -3.499, "structure_is_by_analogy": true}, {"formula": "HoO", "space_group": "P6_3/mmc", "share_of_atoms": 0.24, "formation_energy_eV_per_atom": -3.047, "structure_is_from": "the Materials Project"}], "energy_above_that_mixture_meV_per_atom": -525}, "measured": ["Measured on Ho2O3 (Ia-3): band gap 5.3 eV.", "Measured on Ho2O3 (Ia-3): band gap 5.42 eV.", "Measured on Ho2O3 (Ia-3): density 8414 kg/m³.", "Measured on Ho2O3 (cubic, Ia-3): density 8.41 g/cm³ (theoretical density).", "Measured on Ho2O3 (Ia-3): density 8.4 g/cm³ (298 K).", "Measured on Ho2O3 (C-type, Ia-3): formation enthalpy -1881 kJ/mol.", "Measured on Ho2O3 (body-centred cubic, Ia-3): formation enthalpy -449.5 kcal/mol (298.15 K).", "Measured on Ho2O3 (Ia-3): formation enthalpy -1882.4 kJ/mol (298 K).", "Measured on Ho2O3 (Ia-3): volume 14.80 Å³/atom (diffraction).", "Measured on Ho2O3 (Ia-3): volume 14.91 Å³/atom (diffraction)."], "notes_on_the_results": {"notes": ["Through its 7 O, Ho1 shares a face with 1 Ho, edges with 7 Ho, and corners with 6 Ho. Through its 7 O, Ho2 shares a face with 1 Ho, edges with 8 Ho, and corners with 6 Ho. Through its 6 O, Ho3 shares edges with 9 Ho, and corners with 5 Ho (Ho–O–Ho 117 to 180°).", "The formation energy is relative to hcp Ho (taken without spin, though weak 5d moments would lower that metal by about 20 meV per atom in r²SCAN with 4f frozen) and O₂ molecules.", "The crystal lies 31 meV per atom above another structure of this formula, a measured one (COD 2101512) in space group Ia-3. That structure has a formation energy of −3.946 eV per atom and 14.6 Å³ per atom, and is listed with 40 atoms in its primitive cell. On its own mesh of k-points, that structure's gap is 4.5 eV in r²SCAN.", "The relaxed crystal is itself among the listed phases, one from the Materials Project, and the Materials Project or the COD lists a sample in its space group.", "No moments survive from a start with parallel spins.", "The band gap is indirect, from Γ to the zone-boundary point k = (1, 0, 0). The least direct gap lies at a point near k = (0.88, 0, −0.06). Here k is in the reciprocal axes of the conventional cell."]}, "run_times": {"relaxation_and_ground_state": ["The learned potential PET-OMat, first guess at the structure, which DFT may not use (15 atoms): 8 s on 4 vCPUs (AMD EPYC).", "Our DFT code, r²SCAN single point (15 atoms, 60 k-points, spin-polarised): 17 s on 4 vCPUs (AMD EPYC).", "Our DFT code, r²SCAN single point (15 atoms, 225 k-points): 8 s on 16 vCPUs (AMD EPYC).", "Our DFT code, r²SCAN relaxation (15 atoms, 60 k-points, 6 steps): 9 s on 16 vCPUs (AMD EPYC).", "Our DFT code, r²SCAN single point with band energies (15 atoms, 60 k-points, bands at 89 k-points): 9 s on 16 vCPUs (AMD EPYC).", "Our DFT code, r²SCAN single point with band energies, 2 runs (15 atoms, 60 k-points): 10 s (bands at 11 k-points) and 13 s (bands at 25 k-points) on 4 vCPUs (AMD EPYC).", "Together these used 10 vCPU-minutes."]}}